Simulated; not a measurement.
{"formula": "Sr2Zn2P3", "space_group": "C2/m", "property": "band gap under pressure", "method": {"name": "r²SCAN, from cells of slightly less and more volume with the shape and atoms relaxed, at 0 K", "program": "dft", "known_error": "In our tests of r²SCAN on nine mostly stiff crystals without moments, the gap's dE/d ln V was on average 1.0 eV from the measured one and its dE/dP 7 meV per GPa, though a soft crystal's error per GPa can be many times that."}, "caution": "Some of these results are doubtful; see the notes after them.", "values": {"gap_slope_with_pressure_meV_per_GPa": -10.8, "gap_slope_with_log_volume_eV": 0.66, "least_direct_gap_slope_with_log_volume_eV": 0.36, "hydrostatic_bulk_modulus_GPa": 61.5}, "structure": {"cell": {"a": 15.897, "b": 4.145, "c": 11.625, "beta": 126.42}, "sites": [["Sr", "4i", 0.1097, 0, 0.4526], ["Sr", "4i", 0.2307, 0, 0.8341], ["Zn", "4i", 0.0886, 0, 0.1479], ["Zn", "4i", 0.4618, 0, 0.185], ["P", "4i", 0.1078, 0, 0.9554], ["P", "4i", 0.3525, 0, 0.7106], ["P", "4i", 0.4317, 0, 0.3826]], "relaxed_in": "r²SCAN", "starting_structure": "a calculated one from the Alexandria database"}, "ground_state": {"method": "r²SCAN", "program": "dft", "energy_above_hull_meV_per_atom": 2, "band_gap_eV": 0.48, "magnetic_order": "none"}, "notes_on_the_results": {"notes": ["With 2% less and more volume (steps of 0.02 in ln V), and the shape and atoms relaxed, the pressure changes by +1.29 and −1.17 GPa, which is a bulk modulus of 61.5 GPa. Each 1% of volume changes a by 0.34%, b by 0.30% and c by 0.33%, and the angles too.", "The r²SCAN gap changes by −15 meV when squeezed and by +12 meV when stretched, so dE/d ln V is 0.66 eV and dE/dP is −10.8 meV per GPa.", "The least direct gap changes by −9 meV when squeezed and by +5 meV when stretched, so its dE/d ln V is 0.36 eV and its dE/dP is −5.9 meV per GPa. The two sides differ, so that slope is rough.", "A slope of under 1 eV in the volume is within the method's error, so even its sign is unsure.", "The remaining notes are on the crystal's structure and ground state.", "In r²SCAN, a gap as narrow as this crystal's is often half the real one, or less."]}, "run_times": {"this_property": ["r²SCAN relaxation in a fixed cell, 7 runs (14 atoms, 135 k-points): from 12 s (2 steps) to 28 s (5 steps) on 16 vCPUs (AMD EPYC), summing to 2.2 min.", "r²SCAN single point with band energies, 3 runs (14 atoms, 81 k-points, bands at 64 k-points): 10 to 12 s each on 16 vCPUs (AMD EPYC), summing to 33 s.", "Together these used 45 vCPU-minutes."]}}